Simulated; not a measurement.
{"formula": "Ce3ZnS6", "space_group": "Cmc2_1", "property": "magnetic ground state among collinear orders", "method": {"name": "r²SCAN", "program": "dft", "known_error": "On compounds of Ce, Yb and the actinides in our tests, it told rightly whether a magnet has a net moment or is an antiferromagnet in 29 of 41, and gave moments to 30 of 43 that have no magnetic order. Its competing phases and elements may have used any of our builds. Put on one zero, their energies agreed within 0.13 meV per atom in nine of ten, but about one magnetic run in fifty ended in another state."}, "notes": ["The moments are spins alone, and a site's is that within a sphere whose radius is about 0.4 of its atom's shortest bond.", "A label such as Ce1 counts that element's sites, in the structure's order.", "The polarisation is averaged over about 0.1 eV.", "r²SCAN leaves the 4f electron of trivalent Ce at the Fermi level, which can make an insulator a metal. A partly filled 4f shell has several states in r²SCAN, and a calculation can end in one that is up to 0.1 eV per atom above the lowest.", "r²SCAN can give a metal moments that are too large, or that the real one lacks, and can choose the wrong order.", "The moment on Ce is the spin alone, without the orbital moment, which opposes the spin and is usually larger."], "caution": "Some of these results are doubtful; see the notes after them.", "structure": {"cell": {"a": 10.953, "b": 13.529, "c": 6.589}, "sites": [["Ce", "4a", 0, 0.1067, 0], ["Ce", "8b", 0.1825, 0.3963, 0.0783], ["Zn", "4a", 0, 0.3032, 0.6196], ["S", "4a", 0, 0.2797, 0.2701], ["S", "4a", 0, 0.4618, 0.7695], ["S", "8b", 0.1604, 0.0253, 0.2891], ["S", "8b", 0.1654, 0.2334, 0.7976]], "relaxed_in": "r²SCAN", "starting_structure": "a calculated one from the Alexandria database"}, "values": {"magnetic_order": "ferromagnetic", "kind_of_order_is_decided_in_this_method": false, "net_moment_μB_per_formula_unit": 2.0, "magnetisation_T": 0.095, "site_moments_μB": {"Ce1": 0.64, "Ce2": 0.74, "S3": -0.04}, "spin_polarisation_at_fermi_level_percent": 100, "whole_band_gap_of_the_insulating_spin_eV": 2.21, "list_of_orders": [{"order": "spins opposed in none of the Ce2–Ce2 pairs at 4.00 Å, none of the Ce1–Ce1 pairs at 4.38 Å, all of the Ce1–Ce2 pairs at 4.43 Å, none at 5.16 Å, all of the Ce2–Ce2 pairs at 5.36 Å and none at 5.89 Å", "energy_meV_per_magnetic_atom": -0.1}, {"order": "parallel spins", "energy_meV_per_magnetic_atom": 0}, {"order": "spins opposed in half of the Ce2–Ce2 pairs at 4.00 Å, none of the Ce1–Ce1 pairs at 4.38 Å, 1/4 of the Ce1–Ce2 pairs at 4.43 Å, 1/4 at 5.16 Å, half of the Ce2–Ce2 pairs at 5.36 Å and half at 5.89 Å", "energy_meV_per_magnetic_atom": 1.6}, {"order": "spins opposed in all of the Ce2–Ce2 pairs at 4.00 Å, all of the Ce1–Ce1 pairs at 4.38 Å, half of the Ce1–Ce2 pairs at 4.43 Å, half at 5.16 Å, all of the Ce2–Ce2 pairs at 5.36 Å and all at 5.89 Å", "energy_meV_per_magnetic_atom": 1.8}]}, "ground_state": {"method": "r²SCAN", "program": "dft", "energy_above_hull_meV_per_atom": 31}, "notes_on_the_results": {"notes": ["By their coarse meshes of k-points, the list's energies can be several meV off.", "The magnetic order is undecided, since the lowest states are too close to rank with confidence. One of them has opposed spins and no net moment, and the values are for another. The pairs that S bridges at over 140° are Ce–S–Ce at 5.36 Å (140°) and 5.89 Å (155°).", "No state is clearly lower than this one, of those found from 19 collinear starts. The list's distances and energies, per Ce, are from rougher runs with fewer k-points, on the structure relaxed from parallel spins. With the full k-points, and relaxed only where that promised a gain, the best other state lies 0.2 meV per Ce lower. That is so slight that parallel spins are shown by convention. The list leaves out further states, from +2.0 up.", "It is a half-metal, with its gap in the minority spin."]}}